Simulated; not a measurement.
{"formula": "V3Fe4", "space_group": "R-3", "property": "orbital make-up of the electronic states", "method": {"name": "r²SCAN, with Löwdin's projections of the states", "program": "our DFT code", "known_error": "In our tests on 61 crystals, our DFT code and VASP agreed within 0.05 eV on a centre and 1 point on a share nine times in ten, but another choice of orbitals often changes a share by 10 to 60% of itself, and typically moves a centre by 0.1 eV, or by 0.3 for an early metal's d and 0.7 for a metal's p."}, "notes": ["Our DFT code projects the states on free atoms' orbitals, made orthogonal by Löwdin's method, and our own script averages over energy, so counts and shares are approximate.", "A shell's centre is the mean energy of the middle 80% of its filled states, over all its element's atoms, and its marks are the means around their 10% and 90% points. Its count includes its share of the bonds, so a formally empty shell has one too.", "Energies are from the Fermi level, and states are counted down to −12 eV, or −17 for V 3d. A shell may have gaps between its marks, so its centre is a mean and needn't be a level. Weight in a distant band can pull a mark far out, and the centre too.", "Densities of states are of both spins, and are converged to about 5%, except beside narrow peaks and in dips. Those at the Fermi level are averaged over about 0.1 eV, so beside a steep edge they take in its tail.", "The rest of the states lies in shells that aren't named, such as most elements' outer s, or in no orbital, as between the atoms. Most metals' empty p shells aren't projected on, so their neighbours' counts and shares take in part of that weight.", "The remaining notes are on the crystal's structure and ground state.", "r²SCAN puts the magnetic metals Cr, Fe and Co too low in energy beside many of their compounds, so one that has been made can seem unstable, most of all where that element is among its competing phases.", "r²SCAN can give a metal moments that are too large, or that the real one lacks, and can choose the wrong order."], "values": {"filled_shells": {"V 3d": {"electrons_per_atom": 3.9, "centre_eV": -2.44, "lower_mark_eV": -4.4, "upper_mark_eV": -0.7}, "Fe 3d": {"electrons_per_atom": 6.7, "centre_eV": -3.02, "lower_mark_eV": -4.6, "upper_mark_eV": -1.2}}, "states_at_the_fermi_level_per_eV_per_atom": 0.64, "mean_states_per_eV_per_atom_in_ranges_from_the_fermi_level": {"−1.5 to 0 eV": 0.77, "−0.3 to 0 eV": 0.56, "0 to 0.3 eV": 0.84, "0 to 1.5 eV": 1.32}, "shares_at_the_fermi_level_percent": {"V 3d": 48, "Fe 3d": 38, "the rest": 14}, "states_at_the_fermi_level_per_eV_per_atom_of_its_element": {"V 3d": 0.71, "Fe 3d": 0.43}}, "structure": {"cell": {"a": 10.939, "c": 5.066}, "sites": [["V", "18f", 0.0463, 0.2356, 0.1707], ["Fe", "3a", 0, 0, 0], ["Fe", "3b", 0, 0, 0.5], ["Fe", "18f", 0.0478, 0.2389, 0.6677]], "relaxed_in": "r²SCAN", "starting_structure": "a calculated one from the Alexandria database"}, "ground_state": {"method": "r²SCAN", "program": "our DFT code", "energy_above_hull_meV_per_atom": 45, "magnetic_order": "ferrimagnetic"}, "notes_on_the_results": {"notes": ["Within 1.5 eV of the Fermi level the density of states, per eV and atom and averaged over about 0.1 eV, is highest (1.77) at the upper end of that range. Within 1.5 eV of the Fermi level it is lowest (0.54) at −0.45 eV."]}, "run_times": {"this_property": ["Our DFT code, r²SCAN single point with density of states (14 atoms, 8×8×8 k-mesh, 15×15×15 k-mesh for the density of states, spin-polarised): 2.4 min on 16 vCPUs (AMD EPYC)."]}}